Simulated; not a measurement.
{"formula": "MgIr4Zn2Ge", "space_group": "P4/mmm", "property": "optical response and colour of a metal", "method": {"name": "r²SCAN", "program": "dft", "known_error": "In our tests on 21 metals, its reflectance near 633 nm missed the measured one by 4 percentage points in the median, but by 19 to 28 in copper, TiN and AuAl₂, and in an earlier test by 38 in VN."}, "notes": ["The spectrum is that of independent particles, without local fields or spin–orbit coupling. The free electrons' damping isn't calculated, but taken as 0.1 eV. The transitions between bands are smeared by 0.1 eV, and their lifetimes, which would smooth peaks and dips, are left out.", "A reflectance is a flat surface's at normal incidence, and the colour is that of its mirror reflection in daylight. They and ε are means over polarisations. The film is free-standing and has that mean ε, and the sunlight is AM1.5G. The sphere is far smaller than the wavelength, and a value for a range is a mean over photon energy. The dip is the lowest clear local minimum from 390 to 750 nm, and its place is only rough.", "The lowest plasmon is taken as the first energy at which ε₁ rises through zero with an ε₂ under 2, or under 5 if that zero is sharp. The strongest peak of energy loss can lie far higher. Over 8 eV ε₁ often grazes zero, so the plasmon can be many eV wide, and another zero could have counted. Its energy hasn't been tested against measurement."], "structure": {"cell": {"a": 4.269, "c": 6.068}, "sites": [["Mg", "1a", 0, 0, 0], ["Ir", "4i", 0, 0.5, 0.26], ["Zn", "1b", 0, 0, 0.5], ["Zn", "1c", 0.5, 0.5, 0], ["Ge", "1d", 0.5, 0.5, 0.5]], "relaxed_in": "r²SCAN", "starting_structure": "a calculated one from the Open Quantum Materials Database"}, "values": {"unscreened_plasma_energy_of_free_electrons_eV": 6.58, "least_unscreened_plasma_energy_over_polarisations_eV": 6.39, "polarisation_of_plasmon_and_onset": "none, as they are those of the mean ε", "lowest_plasmon_eV": 20.04, "interband_onset_eV": null, "reflectance_percent": {"450 nm": 48, "550 nm": 46, "633 nm": 44, "650 nm": 44}, "permittivity_at_633_nm": {"ε1": 2.9, "ε2": 14}, "dip_in_reflectance": {"wavelength_nm": 690, "reflectance_percent": 44}, "interband_ε2": {"0.5 eV": 31, "0.75 eV": 17, "1 eV": 9.9, "1.25 eV": 7.9, "1.5 eV": 9.4, "2 eV": 14, "3 eV": 13, "5 eV": 7.3}, "colour_CIELAB": {"L*": 73, "a*": 0, "b*": -2, "C*": 2}, "sunlight_absorbed_by_an_opaque_piece_percent": 41, "daylight_through_a_10_nm_film_percent": 29, "width_of_hyperbolic_range_eV": 0.0, "absorption_of_a_small_sphere_in_water_um2_per_um3": {"400 to 700 nm": 16, "700 to 1350 nm": 8.9}, "mean_interband_ε2_from_800_to_2500_nm": 13}, "ground_state": {"method": "r²SCAN", "program": "dft", "energy_above_hull_meV_per_atom": 5, "magnetic_order": "none"}, "notes_on_the_results": {"notes": ["The free electrons' plasma energy is 6.58 eV (6.7 across c and 6.4 along c). The mean ε₁ first rises through zero at 1.67 eV, but with an ε₂ of 12 that is too damped to count as a plasmon. The lowest zero that is sharp, or has little loss, is the plasmon at 20.04 eV.", "Up to 8 eV, the mean ε₂ of the transitions between bands has local peaks of 15 at 2.6 eV and 9.0 at 6.9 eV. It is already over 1 at 0.3 eV, the lowest energy that is looked at, so no onset is given. A clear window, in which it stays under 1 just above the plasmon, is looked for only where the plasmon lies under 5 eV.", "At 633 nm, depending on the polarisation, it reflects 46% across c and 42% along c, a contrast of 4 points.", "Between 0.5 and 5 eV, a small sphere of it in water absorbs with its most prominent peak at 1.55 eV, where its cross-section for each volume is 15 μm² per μm³ and ε is −4.1 + 9.0i for the polarisation that absorbs most. By 5 eV that cross-section has risen further, to 44. The sphere's plasmon needs ε₁ near −3.5 and a small ε₂.", "From 2.90 eV to 3.90 eV, ε₁ is negative for one polarisation and positive for another, and that is the widest of several such stretches. But to count as hyperbolic it has to be larger in size than ε₂ in both, and no such range is 0.05 eV wide. Within that stretch it comes nearest at 3.62 eV, where ε is −0.70 + 11i across c and 0.71 + 10i along c."]}, "run_times": {"this_property": ["r²SCAN single point with independent-particle optics (8 atoms, 490 k-points, 245-point k-mesh for the optics, 114 bands, k·p interpolation between the k-points): 64 s on 4 vCPUs (AMD EPYC)."]}}